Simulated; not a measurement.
{"series": "The ions of CoH₃₋ₙFₙ, in the gas", "what_changes": "the number of H ligands that F replaces, n", "about": "These values are gathered from the members' own records, and the series may have further members that aren't given here. A pair of members is compared in the methods that have both. The methods disagree on it if two put it in opposite orders, each by more than any stated margin, and it's otherwise too close to tell if one is within that margin. Signs are counted likewise. A percentage is null where the mean size is within the margin. Agreement between methods doesn't show that they're right.", "quantities": [{"quantity": "the vertical ionisation energy, in eV", "methods_and_checks": ["Single points in PySCF, in a triple-zeta basis with diffuse functions (quadruple zeta for CCSD(T)), on ωB97X-D3(BJ) structures, with a shared spin–orbit shift and, unless the value is vertical, zero-point energy. A member may never have been made. The check that follows covers only the members that are marked as within it. On 24 measured vertical ionisation energies of transition metals' compounds (d⁰ and d¹⁰ halides and oxides, metallocenes and two carbonyls), ωB97M-V is off by a mean of 0.22 eV (2.3%), which passes the limit of 5% that was set beforehand, as do its trends."], "members": [{"member": "CoH2F", "note": "The methods disagree on the spin of CoH2F: the quintet is lower in PBE0-D3(BJ), by up to 0.18 eV. The relaxed CoH2F is taken as the singlet in every method. The double hybrid lies 0.62 eV outside the other functionals' range for this value. Either side may be wrong, as where one determinant describes a species badly. Its own record has more doubts.", "ωB97M-V": 10.11, "PBE0-D3(BJ)": 9.83, "r²SCAN-D4": 9.69, "B2GP-PLYP-D3(BJ)": 10.73, "CCSD(T)": 10.06}, {"member": "CoHF2", "note": "In the reference determinant of CCSD(T), CoHF2⁺ at the neutral's structure is a mixture of spins (⟨S²⟩ is 4.08, against 3.75 for a pure quartet), which makes CCSD(T) and B2GP-PLYP-D3(BJ) less sure. In the reference determinant of CCSD(T), CoHF2 is a mixture of spins (⟨S²⟩ is 2.26, against 2.00 for a pure triplet), which makes CCSD(T) and B2GP-PLYP-D3(BJ) less sure.", "ωB97M-V": 11.31, "PBE0-D3(BJ)": 11.08, "r²SCAN-D4": 10.74, "B2GP-PLYP-D3(BJ)": 11.32, "CCSD(T)": 11.16}, {"member": "CoF3", "note": "CCSD(T) is unsure, since its triples move it by 0.61 eV for this value.", "ωB97M-V": 13.43, "PBE0-D3(BJ)": 13.14, "r²SCAN-D4": 12.45, "B2GP-PLYP-D3(BJ)": 13.54, "CCSD(T)": 13.5}], "agreement": {"margin": 0.05, "all methods": {"on_each_member's_sign": {"agree": 3, "disagree": 0}, "on_each_pair's_order": {"agree": 3, "disagree": 0}}, "PBE0-D3(BJ) against ωB97M-V": {"on_each_member's_sign": {"agree": 3, "disagree": 0}, "on_each_pair's_order": {"agree": 3, "disagree": 0}, "mean_difference": -0.267, "mean_absolute_difference_as_percent_of_the_mean_size": 2.3, "mean_absolute_difference_in_changes_between_members_as_percent_of_their_mean_size": 1.8}, "r²SCAN-D4 against ωB97M-V": {"on_each_member's_sign": {"agree": 3, "disagree": 0}, "on_each_pair's_order": {"agree": 3, "disagree": 0}, "mean_difference": -0.657, "mean_absolute_difference_as_percent_of_the_mean_size": 5.7, "mean_absolute_difference_in_changes_between_members_as_percent_of_their_mean_size": 16.9}, "B2GP-PLYP-D3(BJ) against ωB97M-V": {"on_each_member's_sign": {"agree": 3, "disagree": 0}, "on_each_pair's_order": {"agree": 3, "disagree": 0}, "mean_difference": 0.247, "mean_absolute_difference_as_percent_of_the_mean_size": 2.1, "mean_absolute_difference_in_changes_between_members_as_percent_of_their_mean_size": 18.4}, "CCSD(T) against ωB97M-V": {"on_each_member's_sign": {"agree": 3, "disagree": 0}, "on_each_pair's_order": {"agree": 3, "disagree": 0}, "mean_difference": -0.0433, "mean_absolute_difference_as_percent_of_the_mean_size": 0.8, "mean_absolute_difference_in_changes_between_members_as_percent_of_their_mean_size": 6.6}}}, {"quantity": "the adiabatic ionisation energy, in eV", "methods_and_checks": ["Single points in PySCF, in a triple-zeta basis with diffuse functions (quadruple zeta for CCSD(T)), on ωB97X-D3(BJ) structures, with a shared spin–orbit shift and, unless the value is vertical, zero-point energy. A member may never have been made. Each ion has the lowest form that any start reached. Other isomers weren't searched for, and may lie lower. The check that follows covers only the members that are marked as within it. On 23 measured adiabatic ionisation energies of transition metals' compounds (small oxides, carbonyls, Cp compounds and three monofluorides), ωB97M-V is off by a mean of 0.22 eV (2.9%), which passes the limit of 5% that was set beforehand, as do its trends."], "members": [{"member": "CoH2F", "note": "CoH2F⁺ has 1 new H–H contact at a bonding distance (0.78 Å). So this value isn't comparable with an intact ion's. The methods disagree on the spin of CoH2F: the quintet is lower in PBE0-D3(BJ), by up to 0.18 eV. The relaxed CoH2F is taken as the singlet in every method. CCSD(T) is unsure, since its triples move it by 0.65 eV for this value. Its own record has more doubts.", "ωB97M-V": 7.11, "PBE0-D3(BJ)": 6.88, "r²SCAN-D4": 7.49, "B2GP-PLYP-D3(BJ)": 7.14, "CCSD(T)": 7.32}, {"member": "CoHF2", "note": "CoHF2⁺ has 1 stretched or broken Co–H bond (2.81 Å) and 1 new F–H contact at a bonding distance (0.94 Å). So this value isn't comparable with an intact ion's. In the reference determinant of CCSD(T), CoHF2 is a mixture of spins (⟨S²⟩ is 2.26, against 2.00 for a pure triplet), which makes CCSD(T) and B2GP-PLYP-D3(BJ) less sure.", "ωB97M-V": 7.94, "PBE0-D3(BJ)": 8.0, "r²SCAN-D4": 8.62, "B2GP-PLYP-D3(BJ)": 7.71, "CCSD(T)": 8.08}, {"member": "CoF3", "note": "CCSD(T) is unsure, since its triples move it by 0.64 eV for this value. The quartet of CoF3⁺ lies too close to its sextet to be sure of its spin.", "ωB97M-V": 13.33, "PBE0-D3(BJ)": 13.04, "r²SCAN-D4": 12.41, "B2GP-PLYP-D3(BJ)": 13.1, "CCSD(T)": 13.31}], "agreement": {"margin": 0.05, "all methods": {"on_each_member's_sign": {"agree": 3, "disagree": 0}, "on_each_pair's_order": {"agree": 3, "disagree": 0}}, "PBE0-D3(BJ) against ωB97M-V": {"on_each_member's_sign": {"agree": 3, "disagree": 0}, "on_each_pair's_order": {"agree": 3, "disagree": 0}, "mean_difference": -0.153, "mean_absolute_difference_as_percent_of_the_mean_size": 2.0, "mean_absolute_difference_in_changes_between_members_as_percent_of_their_mean_size": 5.6}, "r²SCAN-D4 against ωB97M-V": {"on_each_member's_sign": {"agree": 3, "disagree": 0}, "on_each_pair's_order": {"agree": 3, "disagree": 0}, "mean_difference": 0.0467, "mean_absolute_difference_as_percent_of_the_mean_size": 7.0, "mean_absolute_difference_in_changes_between_members_as_percent_of_their_mean_size": 25.7}, "B2GP-PLYP-D3(BJ) against ωB97M-V": {"on_each_member's_sign": {"agree": 3, "disagree": 0}, "on_each_pair's_order": {"agree": 3, "disagree": 0}, "mean_difference": -0.143, "mean_absolute_difference_as_percent_of_the_mean_size": 1.7, "mean_absolute_difference_in_changes_between_members_as_percent_of_their_mean_size": 4.2}, "CCSD(T) against ωB97M-V": {"on_each_member's_sign": {"agree": 3, "disagree": 0}, "on_each_pair's_order": {"agree": 3, "disagree": 0}, "mean_difference": 0.11, "mean_absolute_difference_as_percent_of_the_mean_size": 1.3, "mean_absolute_difference_in_changes_between_members_as_percent_of_their_mean_size": 3.7}}}, {"quantity": "the adiabatic electron affinity, in eV", "methods_and_checks": ["Single points in PySCF, in a triple-zeta basis with diffuse functions (quadruple zeta for CCSD(T)), on ωB97X-D3(BJ) structures, with a shared spin–orbit shift and, unless the value is vertical, zero-point energy. A member may never have been made. Each ion has the lowest form that any start reached. Other isomers weren't searched for, and may lie lower. The check that follows covers only the members that are marked as within it. On 36 measured adiabatic electron affinities of transition metals' compounds (mostly oxides and carbonyls, with only two halides), ωB97M-V is off by a mean of 0.20 eV (9.8%), which passes the limit of 12% that was set beforehand, as do its trends."], "members": [{"member": "CoH2F", "note": "The methods disagree on the spin of CoH2F: the quintet is lower in PBE0-D3(BJ), by up to 0.18 eV. The relaxed CoH2F is taken as the singlet in every method. One start of CoH2F rearranged or fell apart, and ended 1.8 eV lower in the search's def2-SVP. The values are for the intact form. Its own record has more doubts.", "ωB97M-V": 3.14, "PBE0-D3(BJ)": 3.3, "r²SCAN-D4": 2.87, "B2GP-PLYP-D3(BJ)": 2.92, "CCSD(T)": 2.9}, {"member": "CoHF2", "note": "In the reference determinant of CCSD(T), CoHF2 is a mixture of spins (⟨S²⟩ is 2.26, against 2.00 for a pure triplet), which makes CCSD(T) and B2GP-PLYP-D3(BJ) less sure.", "ωB97M-V": 2.99, "PBE0-D3(BJ)": 2.86, "r²SCAN-D4": 2.49, "B2GP-PLYP-D3(BJ)": 3.15, "CCSD(T)": 2.86}, {"member": "CoF3", "note": "In B2GP-PLYP-D3(BJ), CoF3⁻ slid away from the electronic state that it started in.", "ωB97M-V": 3.86, "PBE0-D3(BJ)": 3.62, "r²SCAN-D4": 3.14, "B2GP-PLYP-D3(BJ)": 3.96, "CCSD(T)": 3.76}], "agreement": {"margin": 0.05, "all methods": {"on_each_member's_sign": {"agree": 3, "disagree": 0}, "on_each_pair's_order": {"agree": 2, "disagree": 1}}, "PBE0-D3(BJ) against ωB97M-V": {"on_each_member's_sign": {"agree": 3, "disagree": 0}, "on_each_pair's_order": {"agree": 3, "disagree": 0}, "mean_difference": -0.07, "mean_absolute_difference_as_percent_of_the_mean_size": 5.3, "mean_absolute_difference_in_changes_between_members_as_percent_of_their_mean_size": 46.0}, "r²SCAN-D4 against ωB97M-V": {"on_each_member's_sign": {"agree": 3, "disagree": 0}, "on_each_pair's_order": {"agree": 3, "disagree": 0}, "mean_difference": -0.497, "mean_absolute_difference_as_percent_of_the_mean_size": 14.9, "mean_absolute_difference_in_changes_between_members_as_percent_of_their_mean_size": 51.7}, "B2GP-PLYP-D3(BJ) against ωB97M-V": {"on_each_member's_sign": {"agree": 3, "disagree": 0}, "on_each_pair's_order": {"agree": 2, "disagree": 1}, "mean_difference": 0.0133, "mean_absolute_difference_as_percent_of_the_mean_size": 4.8, "mean_absolute_difference_in_changes_between_members_as_percent_of_their_mean_size": 43.7}, "CCSD(T) against ωB97M-V": {"on_each_member's_sign": {"agree": 3, "disagree": 0}, "on_each_pair's_order": {"agree": 2, "disagree": 0, "too_close_to_tell": 1}, "mean_difference": -0.157, "mean_absolute_difference_as_percent_of_the_mean_size": 4.7, "mean_absolute_difference_in_changes_between_members_as_percent_of_their_mean_size": 16.1}}}, {"quantity": "the peak of the total cross section for ionisation by electrons, in Å²", "methods_and_checks": ["The binary-encounter-Bethe (BEB) model, on PySCF's Hartree–Fock orbitals with its threshold moved to DFT's ionisation energy, or on G₀W₀'s levels from ωB97X-D3(BJ). Both have core potentials beyond Ne. On 1 measured peak cross section of a transition metal's compound, BEB on Hartree–Fock's levels is off by 0.30 Å² (2.0%), but that is too few to judge."], "members": [{"member": "CoH2F", "note": "The methods disagree on the spin of CoH2F: the quintet is lower in PBE0-D3(BJ), by up to 0.18 eV. The relaxed CoH2F is taken as the singlet in every method. One start of CoH2F rearranged or fell apart, and ended 1.8 eV lower in the search's def2-SVP. The values are for the intact form.", "BEB on Hartree–Fock's levels": 5.19, "BEB on G₀W₀'s levels": 6.17}, {"member": "CoHF2", "note": "In the reference determinant of CCSD(T), CoHF2 is a mixture of spins (⟨S²⟩ is 2.26, against 2.00 for a pure triplet), which makes CCSD(T) and B2GP-PLYP-D3(BJ) less sure.", "BEB on Hartree–Fock's levels": 5.12, "BEB on G₀W₀'s levels": 6.28}, {"member": "CoF3", "BEB on Hartree–Fock's levels": 5.39, "BEB on G₀W₀'s levels": 6.72}], "agreement": {"BEB on G₀W₀'s levels against BEB on Hartree–Fock's levels": {"on_each_member's_sign": {"agree": 3, "disagree": 0}, "on_each_pair's_order": {"agree": 2, "disagree": 1}, "mean_difference": 1.16, "mean_absolute_difference_as_percent_of_the_mean_size": 22.1, "mean_absolute_difference_in_changes_between_members_as_percent_of_their_mean_size": 129.6}}}, {"quantity": "the mean static electronic polarisability, in Å³", "methods_and_checks": ["ωB97M-V without its VV10 term, in PySCF, with all electrons in x2c-TZVPPall and diffuse functions. The polarisability is the electronic part alone, from the dipole in small static fields. The check that follows covers only the members that are marked as within it. On 16 measured polarisabilities (of hydrides, halides, three metallocenes and OsO4), ωB97M-V is off by a mean of 0.31 Å³ (3.6%), which passes the limit of 6% that was set beforehand, as do its trends."], "members": [{"member": "CoH2F", "note": "The methods disagree on the spin of CoH2F: the quintet is lower in PBE0-D3(BJ), by up to 0.18 eV. The relaxed CoH2F is taken as the singlet in every method. One start of CoH2F rearranged or fell apart, and ended 1.8 eV lower in the search's def2-SVP. The values are for the intact form.", "ωB97M-V": 4.5}, {"member": "CoHF2", "note": "In the reference determinant of CCSD(T), CoHF2 is a mixture of spins (⟨S²⟩ is 2.26, against 2.00 for a pure triplet), which makes CCSD(T) and B2GP-PLYP-D3(BJ) less sure.", "ωB97M-V": 4.19}, {"member": "CoF3", "ωB97M-V": 4.49}]}]}